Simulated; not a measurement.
{"formula": "CaAg2SiSe4", "space_group": "I222", "property": "point defect", "of": {"defect": "Al on Si's site"}, "method": {"name": "HSE06 supercell at one k-point, with the atoms held where r²SCAN+rVV10 left them after a search in PBEsol, and corrected for its size", "program": "VASP 6.6.1, with our DFT code for the band gap and the permittivities, and pydefect 0.10.1 for the correction"}, "notes": ["Charges from +1 to −1 were calculated, in a supercell of 48 atoms whose images lie 10.4 Å apart. There, at one mean-value k-point, away from Γ, VASP relaxed eight defect structures with PBEsol, and then, with r²SCAN+rVV10, the best at each charge that the defect held. A relaxation stops, often at its first step in the second functional, once it is predicted to gain under 4 meV more in the first or 8 meV in the second, and that gain is counted. One that runs out of steps may have up to 50 meV left. The size correction (after Kumagai and Oba) uses a static permittivity of 11.0 to 18.7 by axis.", "Only the nearest neighbours are listed, so longer bonds may be left out.", "A shallow level's depth isn't the hybrid's own, since the model takes its mass and permittivity from the study in r²SCAN.", "The remaining notes are on the crystal's structure and ground state.", "r²SCAN+rVV10 puts Cu's and Ag's filled d levels too high, so such a compound's gap is typically 0.6 to 1.1 eV too narrow, and can close."], "caution": "Some of these results are doubtful; see the notes after them.", "values": {"host_band_gap_eV": 0.8, "stable_charges": [0, -1], "transition_levels": [{"charges": "0/-1", "above_valence_band_eV": 0.02, "below_conduction_band_eV": 0.78, "kind": "shallow acceptor"}]}, "structure": {"cell": {"a": 7.099, "b": 7.331, "c": 7.322}, "sites": [["Ag", "4g", 0, 0.2983, 0], ["Ca", "2b", 0.5, 0, 0], ["Si", "2c", 0, 0, 0.5], ["Se", "8k", 0.1851, 0.1773, 0.318]], "relaxed_in": "r²SCAN+rVV10", "starting_structure": "a calculated one, made by putting other elements into a structure from the Materials Project or the Crystallography Open Database and relaxing it with the learned potential PET-OMat"}, "ground_state": {"method": "r²SCAN+rVV10", "program": "our DFT code", "energy_above_hull_meV_per_atom": 42, "magnetic_order": "none"}, "notes_on_the_results": {"notes": ["VASP then ran HSE06 on two of the defect's structures and on the perfect cell, with the atoms held. Those are the states that were stable in r²SCAN or might become so, and the hybrid hasn't tested any other charge. The valence-band top is the perfect cell's highest level, moved by r²SCAN's step from its k-point to the true top, and the gap of 0.8 eV is HSE06's by our DFT code.", "As the Fermi level rises through the gap, the defect's charge goes from 0 to −1. (0/−1) is shallow: no deeper state of its hole was found, and a hydrogen-like model with a calculated band mass of 0.32 free-electron masses binds it by roughly 0.02 eV. No positive state was found to be stable in the gap.", "Counting from the valence-band top, the study from r²SCAN+rVV10's energies, in the same gap, has (0/−1) shallow, about 0.02 eV from the valence-band top by a hydrogen-like model.", "At a charge of −1, it has 4 Se at 2.37 Å, where Si had 4 Se at 2.28 Å.", "In HSE06 some of the charge is in a band at a charge of 0, so that state is left out.", "These further numbers aren't settled. A state at a charge of 0 isn't counted, since some of the charge is in a band. If it is counted, then by HSE06's own states, at 0 and −1, (0/−1) lies 0.57 eV inside the valence band. The energy of so spread a hole depends on the cell. At its one k-point, the perfect crystal's highest filled level lies 0.74 eV below the valence-band top, and the hole gains up to 0.11 eV by exchange with itself."], "on_the_method": {"known_error": "Only two deep acceptors' levels were checked, which were 0.06 and 0.13 eV deeper than measured."}}, "run_times": {"this_property": ["Our DFT code, r²SCAN single point, 2 runs (8 atoms): 9 s (4×4×4 k-mesh) and 13 s (192 k-points) on 4 vCPUs (AMD EPYC).", "Our DFT code, r²SCAN single point with band energies, 2 runs (8 atoms, 108 k-points): 13 s (bands at 8 k-points) and 32 s (bands at 102 k-points) on 4 vCPUs (AMD EPYC).", "Our DFT code, HSE06 single point, 2 runs (8 atoms, 96 k-points): 8.1 to 8.9 min each on 16 vCPUs.", "Our DFT code, r²SCAN single point with band energies (8 atoms, 108 k-points, bands at 4 k-points): 13 s on 4 vCPUs (AMD EPYC).", "Our DFT code, r²SCAN DFPT Γ-point phonons, permittivity and Born charges with their ground state (8 atoms, 108 k-points, 500-point k-mesh for the density and further k-points of its own for the field's response): 3.3 min on 4 vCPUs (AMD EPYC 9R45).", "pydefect, finite-size charge corrections, 8 runs: 2 to 3 s each on 4 vCPUs, summing to 17 s.", "Its runs, timed or not, include those on the perfect crystal, and the semilocal search for the defect's structures."]}}